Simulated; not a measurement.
{"formula": "DyNiBi", "space_group": "F-43m", "property": "refractive index and optical absorption", "method": {"name": "r²SCAN by independent particles, moved to HSE06's gap, without excitons, local fields, phonons or spin–orbit coupling", "program": "our DFT code"}, "notes": ["The remaining notes are on the crystal's structure and ground state.", "Dy is calculated as trivalent, with its 4f electrons held in the core, so their moment and levels are left out. Its PAW file is pslibrary's, regenerated with an added f projector that was set by agreement with VASP.", "The ground state's band edges weren't searched for again with spin–orbit coupling, so its gap with that may be too wide. The ground state's two gaps alone don't show whether spin–orbit coupling has inverted the bands.", "Without spin–orbit coupling, the gap in r²SCAN of a compound of Pb, Bi or Po can be far wider than the real one, as it is in PbTe and Bi₂Te₃.", "The ground state's values with spin–orbit coupling are our DFT code's without it, plus the changes that VASP finds in r²SCAN, since our DFT code can't add it with our PAW files that hold 4f electrons in the core."], "caution": "Some of these results are doubtful; see the notes after them.", "values": {"refractive_index_at_long_wavelengths": 4.22, "electronic_permittivity": 17.8, "refractive_index_at_589_nm": 4.79, "abbe_number": null, "onset_of_direct_absorption_at_1_per_μm_eV": 1.17, "onset_above_band_gap_eV": 0.86, "onset_of_direct_absorption_at_10_per_μm_eV": 1.41, "direct_absorption_at_589_nm_per_μm": 51, "efficiency_of_an_ideal_solar_cell_0.5_μm_thick_by_direct_absorption_percent": 2.9}, "structure": {"cell": {"a": 6.428}, "sites": [["Dy", "4a", 0, 0, 0], ["Ni", "4c", 0.25, 0.25, 0.25], ["Bi", "4b", 0.5, 0.5, 0.5]], "relaxed_in": "r²SCAN", "starting_structure": "a calculated one from the Materials Project"}, "ground_state": {"method": "r²SCAN", "program": "our DFT code", "energy_above_hull_meV_per_atom": 0, "magnetic_order_without_4f_moments": "none"}, "notes_on_the_results": {"notes": ["Every transition is moved up by 0.30 eV, which makes the least direct gap 1.17 eV, as in HSE06. The band gap in HSE06 is 0.31 eV, and without phonons nothing is absorbed between the two.", "The transition across r²SCAN's least direct gap, at Γ, is allowed: its Kane energy 2|p|²/m is 6.98 eV, as a mean over polarisations. That is summed over the 3 transitions within about 0.03 eV of the lowest.", "Up to 8 eV, the mean ε₂, smoothed, has peaks of 22 at 2.1 eV and 17 at 4.3 eV.", "Light of 589 nm lies above the direct gap, so the index there is the real part of a complex one, which we haven't tested and which can change fast with the wavelength. The index doesn't rise from 656 nm to 486, where it is 5.37 and 3.85, so it has no Abbe number.", "Sunlight (AM1.5G) offers 68.9 mA/cm² above the band gap of 0.31 eV, of which a film 500 nm thick on a mirror, with no reflection at its front, absorbs 41.5 by direct transitions. With only the radiative loss of a perfect absorber with that gap, a film's efficiency would be 2.9%. With so indirect a gap a real film also absorbs with a phonon's help, as silicon does, and could be far more efficient.", "With Bi, spin–orbit coupling could lower the edge by as much as 1.2 eV. The 4f electrons of Dy are held in the core, so every transition from or to them is missing, and the real crystal can absorb light below these onsets.", "Spin–orbit coupling, which is left out, may take much of so narrow a gap or invert it, which would make this spectrum's edge false.", "The onsets share the error of HSE06's gap. We have no test on a narrow gap among heavy atoms with 4f electrons in the core, and in our tests on 56 compounds of Tl, Pb or Bi, HSE06 without spin–orbit coupling missed the measured gap by 0.5 eV on average, and was usually too wide."], "on_the_method": {"known_error": "We have no test with 4f electrons held in the core, and in our tests on 54 other crystals with direct gaps over 1.2 eV, it missed the refractive index measured below the gap by 3% on average."}}, "run_times": {"this_property": ["Our DFT code, HSE06 single point (3 atoms, 6×6×6 k-mesh): 10 s on 16 vCPUs (AMD EPYC).", "Our DFT code, r²SCAN single point with independent-particle optics, 2 runs (3 atoms, 8×8×8 k-mesh): 9 s (1 k-point for the optics, 16 empty bands) and 19 s (24 empty bands) on 4 vCPUs (AMD EPYC).", "Together these used 4.5 vCPU-minutes."]}}